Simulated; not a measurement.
{"formula": "CdZn2S3", "space_group": "Cc", "property": "surface energy and band edges", "of": {"face": "(1 0 1)", "terminations": ["S, with CdZn2S at 0.11 Å beneath it as cut", "S, with CdZn2S at 0.11 Å beneath it as cut"]}, "method": {"name": "r²SCAN on a slab, with HSE06 for the band edges that are marked so", "program": "dft", "known_error": "In our tests on ten faces, ionisation energies were on average 0.4 eV off in HSE06 and 0.8 in r²SCAN, and up to 1.1 and 1.7 too low (MgO), and seven faces' affinities 0.3 and 0.4 eV off on average, and up to 0.9 and 1.2; the surface energy is untested."}, "notes": ["The cut breaks 6.1 Zn–S (2.33 to 2.36 Å) and 3.1 Cd–S (2.52 to 2.53 Å) bonds per nm², for the two new faces together.", "The slab's two sides end in the same planes, but their atoms may lie differently, so its energy and stress are their means, and any pair of numbers has one for each.", "The slab is bare and stoichiometric. A learned potential (PET-OMat) chose its cut and starting positions, from which r²SCAN relaxed it, with its middle held. A reconstruction may have been missed.", "The remaining notes are on the crystal's structure and ground state.", "The gap in r²SCAN is typically 20 to 30% too narrow, by our tests."], "structure": {"cell": {"a": 6.787, "b": 11.804, "c": 6.76, "beta": 109.08}, "sites": [["Cd", "4a", 0, 0.0869, 0], ["Zn", "4a", 0.0004, 0.417, 0.0028], ["Zn", "4a", 0.0017, 0.2547, 0.5038], ["S", "4a", 0.1053, 0.4185, 0.3696], ["S", "4a", 0.1357, 0.2625, 0.8717], ["S", "4a", 0.1386, 0.0947, 0.3946]], "relaxed_in": "r²SCAN", "starting_structure": "a calculated one from the Alexandria database", "slab": {"atoms": 108, "thickness_A": 17.7, "surface_cell": {"a": 11.03, "b": 11.8, "gamma": 90.0}}}, "values": {"mean_surface_energy_J_per_m2": 0.5, "ionisation_energy_eV": [6.24, 6.34], "electron_affinity_eV": [4.05, 4.15], "ionisation_energy_hse06_eV": [6.65, 6.75], "electron_affinity_hse06_eV": [3.83, 3.93], "mean_tensile_surface_stress_averaged_over_directions_N_per_m": 0.2, "outer_atoms_move_out_from_slab_middle_A": [{"S": 0.11}, {"S": 0.2}]}, "ground_state": {"method": "r²SCAN", "program": "dft", "energy_above_hull_meV_per_atom": 10, "magnetic_order": "none"}, "run_times": {"this_property": ["The learned potential PET-OMat, first guess at the structure, which DFT may not use (12 atoms): 11 s on 4 vCPUs (Intel Xeon).", "The learned potential PET-OMat, screening and relaxations of candidate slabs, 3 runs (at most 128 atoms): from 30 s (1 face) to 3.9 min (14 faces) on 16 vCPUs, summing to 5.4 min.", "r²SCAN relaxation in a fixed cell, 2 runs (cell with vacuum): 31 s (24 atoms, 9 k-points, 3 steps) and 2.6 min (72 atoms, 4 k-points, 4 steps) on 4 vCPUs (Intel Xeon 6975P-C).", "r²SCAN single point, 5 runs: from 16 s (12 atoms, 45 k-points) to 2.7 min (72 atoms, 4 k-points, cell with vacuum) on 4 vCPUs (Intel Xeon), summing to 4.4 min.", "r²SCAN relaxation in a fixed cell, 4 runs (cell with vacuum): from 23 s (36 atoms, 9 k-points, 5 steps) to 89 s (108 atoms, 4 k-points, 5 steps) on 16 vCPUs (AMD EPYC), summing to 3.8 min.", "r²SCAN single point, 2 runs (cell with vacuum): 18 s (24 atoms, 4 k-points) and 40 s (36 atoms, 9 k-points) on 4 vCPUs (AMD EPYC).", "r²SCAN single point, 7 runs (cell with vacuum): from 18 s (72 atoms, 2 k-points) to 90 s (108 atoms, 6 k-points) on 16 vCPUs, summing to 6.2 min.", "r²SCAN single point with band energies, 3 runs (cell with vacuum): from 38 s (36 atoms, 9 k-points, bands at 20 k-points) to 3.0 min (108 atoms, 4 k-points, bands at 12 k-points) on 16 vCPUs (AMD EPYC), summing to 6.5 min.", "r²SCAN single point with band energies, 2 runs (12 atoms, bands at 1 k-point): 8 s (3×3×3 k-mesh) and 10 s (36 k-points) on 4 vCPUs (AMD EPYC).", "HSE06 single point, 4 runs: from 14 s (12 atoms, 36 k-points) to 3.5 min (72 atoms, 4 k-points, cell with vacuum) on 16 vCPUs (AMD EPYC), summing to 5.7 min.", "Together these used 8.0 vCPU-hours.", "These runs were for 3 cuts of its faces together."]}}